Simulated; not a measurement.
{"formula": "Co(PF6)2", "space_group": "P-1", "property": "orbital make-up of the electronic states", "method": {"name": "r²SCAN+U+rVV10 (U = 2.3 eV on Co), with Löwdin's projections of the states", "program": "our DFT code", "known_error": "In our tests on eleven compounds of Cr to Ni, VASP's U, which acts on other orbitals than our DFT code's, gave the d states 1 to 9 points more of the valence edge, in one made the lowest empty state another band's, and moved the d states' centre up by up to 0.4 eV and the anion's p down by up to 0.6 in the five where those were compared, while another choice of orbitals often changes a share by 10 to 60% of itself."}, "notes": ["Our DFT code projects the states on free atoms' orbitals, made orthogonal by Löwdin's method, and our own script averages over energy, so counts and shares are approximate.", "A shell's centre is the mean energy of the middle 80% of its filled states, over all its element's atoms, and its marks are the means around their 10% and 90% points. Its count includes its share of the bonds, so a formally empty shell has one too.", "What a shell has below the lowest energy that is counted, as in the 2s bands of N, O and F, is left out, so its count can be short.", "Energies are from the valence-band top, and states are counted down to −12 eV. A shell may have gaps between its marks, so its centre is a mean and needn't be a level. Weight in a distant band can pull a mark far out, and the centre too.", "The U lowers the filled states of the shell that it acts on and raises the empty ones, so these figures depend on its size.", "The shares of the highest filled and the lowest empty state are means over any states that are degenerate with them. Those within 0.3 eV can differ, since a flatter band nearby can outweigh that state.", "Most metals' empty p shells aren't projected on, so their neighbours' counts and shares take in part of that weight.", "The remaining notes are on the crystal's structure and ground state.", "In our tests on five chlorides and bromides, the gap in r²SCAN with a U was up to 1.5 eV too narrow. We have tested no fluoride, whose gap may be several eV too narrow.", "r²SCAN+U+rVV10 can choose the wrong magnetic order, or give one to a crystal that really has none."], "caution": "The crystal's structure or ground state is in some doubt; see the notes after the results.", "structure": {"cell": {"a": 4.726, "b": 5.056, "c": 8.152, "alpha": 74.55, "beta": 90.04, "gamma": 62.06}, "sites": [["Co", "1a", 0, 0, 0], ["P", "2i", 0.2572, 0.5054, 0.7397], ["F", "2i", 0.0053, 0.2832, 0.421], ["F", "2i", 0.0101, 0.7138, 0.8609], ["F", "2i", 0.083, 0.2781, 0.7941], ["F", "2i", 0.4234, 0.7155, 0.7155], ["F", "2i", 0.491, 0.7263, 0.0701], ["F", "2i", 0.501, 0.7253, 0.3517]], "relaxed_in": "r²SCAN+U+rVV10 (U = 2.3 eV on Co)", "starting_structure": "a guess, made by putting other elements into a known structure and scaling its cell"}, "values": {"filled_shells": {"Co 3d": {"electrons_per_atom": 7.1, "centre_eV": -1.95, "lower_mark_eV": -5.0, "upper_mark_eV": 0.0}, "P 3p": {"electrons_per_atom": 0.8, "centre_eV": -6.73, "lower_mark_eV": -7.4, "upper_mark_eV": -4.9}, "F 2p": {"electrons_per_atom": 5.5, "centre_eV": -3.58, "lower_mark_eV": -7.0, "upper_mark_eV": -1.4}}, "shares_within_0.3_eV_of_the_valence_band_top_percent": {"Co 3d": 86, "F 2p": 13}, "shares_within_0.3_eV_of_the_conduction_band_bottom_percent": {"Co 3d": 97, "F 2p": 3}, "shares_of_the_highest_filled_state_percent": {"Co 3d": 85, "F 2p": 14}, "shares_of_the_lowest_empty_state_percent": {"Co 3d": 97, "F 2p": 3}}, "ground_state": {"method": "r²SCAN+U+rVV10", "program": "our DFT code", "energy_above_hull_meV_per_atom": 16, "magnetic_order": "antiferromagnetic", "kind_of_order_is_decided_in_this_method": false}, "notes_on_the_results": {"notes": ["The remaining notes are on the crystal's structure and ground state.", "The magnetic order is undecided, since the lowest states are too close to rank with confidence.", "The electrons with a U may settle in several states, and this is the lowest that a search found in this cell."]}, "run_times": {"this_property": ["Our DFT code, r²SCAN+U+rVV10 single point with density of states (30 atoms, 72 k-points, 588-point k-mesh for the density of states, spin-polarised): 10 min on 16 vCPUs (AMD EPYC)."]}}